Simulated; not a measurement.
{"formula": "Cr3PdN", "space_group": "P-4m2", "property": "dilute substitutional solute", "of": {"solute": "O", "on_the_site_of": "N"}, "method": {"name": "r²SCAN supercell, relaxed in a fixed cell and corrected for its strain", "program": "dft", "known_error": "In pure non-magnetic metals, plain r²SCAN missed 22 measured heats of solution by 0.13 eV on average and up to 0.5, 32 changes of volume by 0.6 Å³ and up to 3.8, with transition metals' the worst, and 18 bindings with a vacancy by 0.07 eV and up to 0.2, and all three heats at saturation were 0.3 to 0.7 eV too high; no compound was checked; no magnet was checked in this functional."}, "notes": ["One atom of O took the place of one of N in an antiferromagnetic supercell of 80 atoms that repeats every 11.2 Å, and the atoms were relaxed in the fixed cell.", "The remaining notes are on the crystal's structure and ground state.", "A non-collinear magnetic order, of which none was calculated, may be lower.", "r²SCAN can give a metal moments that are too large, or that the real one lacks, and can choose the wrong order.", "r²SCAN's large moments on Cr made several metals' volumes over 5% too large in our tests.", "r²SCAN puts the magnetic metals Cr, Fe and Co too low in energy beside many of their compounds, so this crystal's energy above the hull may be too high."], "structure": {"cell": {"a": 3.943, "c": 4.037}, "sites": [["Cr", "1a", 0, 0, 0], ["Cr", "2g", 0, 0.5, 0.4733], ["Pd", "1b", 0.5, 0.5, 0], ["N", "1d", 0, 0, 0.5]], "relaxed_in": "r²SCAN", "starting_structure": "a calculated one from the Materials Project"}, "values": {"replaces": "N", "heat_of_solution_from_its_element_eV": -3.57, "chemical_potential_of_the_replaced_atom_for_that_heat_from_its_element_eV": -1.72, "heat_of_solution_at_saturation_eV": 0.49, "change_of_volume_Å3_per_solute_atom": 3.0}, "ground_state": {"method": "r²SCAN", "program": "dft", "energy_above_hull_meV_per_atom": 24, "magnetic_order": "antiferromagnetic"}, "notes_on_the_results": {"notes": ["Its heat of solution on N is −3.57 eV, counted from O₂ molecules, so dissolving it gives off heat. By these energies the host lies above a mixture of other phases, and so can't grow in equilibrium. The conditions that those would set stand in for its growth, with a chemical potential, counted from the element at 0 K, of −1.72 eV for N. At saturation the heat on N is 0.49 eV, with chemical potentials, counted from the elements at 0 K, of −4.06 eV for O and −1.72 eV for N, in equilibrium with elemental Cr, solid CrN from the Materials Project and solid Cr₂O₃ from the Materials Project. The higher the heat at saturation, the less dissolves there. The other elements' sites weren't calculated, and may be cheaper. The host lies 24 meV per atom above its competing phases of other formulas, and is taken as level with them for the chemical potentials, which is a convention: setting them by the host and some of those phases could move a heat by many times that much.", "Relaxing moves the nearest atoms: 6 Cr by 0.03 Å outwards. The O stays on the site, and as nearest neighbours has 6 Cr at 2.00 to 2.05 Å. By the cell's stress and the host's bulk modulus, each atom of O would swell the crystal by 3.0 Å³, or 24% of a mean atom's volume. The O has next to no moment.", "No site between the atoms was calculated. The cell was relaxed again after the O had been pushed 0.3 Å off its place, so that no symmetry could hold it. That gained no more than 0.02 eV. A lower form may still have been missed. Zero-point motion and the entropy of vibrations are left out.", "The remaining notes are on the crystal's structure and ground state.", "The crystal's relaxation began in space group Pm-3m with 5 atoms in the primitive cell, and didn't keep that symmetry."]}, "run_times": {"this_property": ["Choice of a supercell: 2 s on 16 vCPUs (AMD EPYC).", "r²SCAN single point, 4 runs (spin-polarised): from 8 s (10 atoms, 1,152 k-points) to 8.4 min (80 atoms, 144 k-points) on 16 vCPUs, summing to 9.1 min.", "r²SCAN relaxation in a fixed cell, 3 runs (80 atoms, 16 k-points, spin-polarised): from 51 s (4 steps) to 2.3 min (7 steps) on 16 vCPUs, summing to 5.0 min.", "Together these used 3.8 vCPU-hours.", "Its runs, timed or not, include those on the perfect crystal, but not any shared ones behind its elements' energies and its competing phases."]}}